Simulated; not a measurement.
{"material": "amorphous Hf₅₀Sc₅₀ oxide", "nominal_atomic_percent": {"Hf": 18.18, "O": 63.64, "Sc": 18.18}, "how_its_cells_were_made": "The learned potential PET-MAD-S 1.6 cooled 6 melts of about 99 atoms (starting temperature 3900 to 4400 K) at 86 to 97 K/ps, with its pressure corrected to DFT's, to 45% of their starting temperature, and then to 300 K in a few ps. VASP, in r²SCAN+rVV10 without spin, then relaxed each glass's atoms and volume at 0 K. Springs kept the hot anions from pairing. So fast a quench leaves more disorder than a real glass has, and the composition may really crystallise or unmix.", "cells": 6, "density": {"method": "The volume that VASP's r²SCAN+rVV10 gave after the learned potential's quench.", "known_error": "It was 4% from the measured density (root mean square) in 45 oxide glasses and dense films.", "g_per_cm3": 6.92}, "thermal_conductivity": {"method": "Calculated by the harmonic theory of Allen and Feldman, in r²SCAN+rVV10 without spin, by our plane-wave PAW DFT code. That relaxed each cell's atoms again at its volume, to 0.003 eV/Å, and found its force constants by perturbation theory, at 500 eV and Γ. They were interpolated to 4×4×4 wavevectors, with the long-ranged forces of the Born charges. A mode's diffusivity sums its couplings to the others by the heat flux, and we gave that sum's delta function a Gaussian's standard deviation of 1.2 meV, which is four spacings of the lower half of the modes. The modes have Bose–Einstein statistics, and the structure is frozen at every temperature. Anharmonicity, the long free paths of sound waves, any electrons' heat and a film's interfaces are left out.", "known_error": "It usually reads low, and it failed its check on films. For about 55 bulk oxide glasses at room temperature, it gave a median 0.8 of the measured value, and 0.65 to 1.1 for eight in ten. About a quarter of those were measured as diffusivities, which we multiplied by our own heat capacities. For 19 oxide and nitride films the median was 0.8 too, but that range was 0.5 to 1.6, and it predicted the changes between one laboratory's films no better than assuming none. In–Zn and In–Ga–Zn oxides read 0.45 to 0.75, and no oxide of Hf or Zr could be checked. Other temperatures are nearly unchecked, and the cold values can be much lower still, as Si₃N₄'s was at 100 K.", "numerical_tests": "In tests on three to fourteen oxide cells each, other k-points, a higher cutoff or HSE06 moved the value at 300 K by under 2%. Twice the atoms moved Al₂O₃'s by 2%, and SiO₂'s by −1 ± 8%. VASP's force constants, with our own sum, agreed within 3% in two cells.", "cautions": ["Some of these results are doubtful; see the notes after them."], "at_300_k_w_per_m_k": 0.917, "its_standard_error_over_the_cells": 0.02, "by_cell_at_300_k_w_per_m_k": {"1": 0.894, "2": 0.986, "3": 0.909, "4": 0.932, "5": 0.91, "6": 0.87}, "thermal_diffusivity_at_300_k_mm2_per_s": 0.356, "by_temperature_w_per_m_k": {"100 K": 0.42, "150 K": 0.608, "200 K": 0.748, "250 K": 0.847, "300 K": 0.917, "400 K": 1.0, "500 K": 1.05, "600 K": 1.08}, "notes_on_the_results": {"cautions": ["In cell 6, the Bragg reflections are near or over our limit for a glass, so there may be some crystalline order."]}}, "minimum_thermal_conductivity": {"method": "Cahill and Pohl's formula, for comparison, with the speeds of sound from Voigt's averages of VASP's r²SCAN+rVV10 elastic constants. For those a learned potential proposed how the ions follow a strain.", "known_error": "For about 75 oxides and nitrides, the value at 300 K was a median 1.0 times the measured one, and 0.7 to 1.6 for eight in ten. Such cells' Young's moduli average about a fifth under the measured ones, so the speeds are probably a tenth low.", "longitudinal_and_transverse_speeds_km_per_s": [5.44, 2.77], "at_300_k_w_per_m_k": 1.0, "at_high_temperature_w_per_m_k": 1.2}, "thermodynamics": {"method": "Our harmonic sums over the same r²SCAN+rVV10 modes of our DFT code, at constant volume.", "known_error": "They weren't checked against measurements. They leave out anharmonicity, expansion, the glass transition and the configurational entropy.", "heat_capacity_j_per_g_k": {"100 K": 0.144, "150 K": 0.225, "200 K": 0.29, "250 K": 0.338, "300 K": 0.372, "400 K": 0.415, "500 K": 0.439, "600 K": 0.454}, "vibrational_entropy_at_300_k_j_per_k_and_mole_of_atoms": 19.1, "zero_point_energy_mev_per_atom": 68.1}, "vibrations": {"method": "Our sums over the same harmonic r²SCAN+rVV10 modes and Allen–Feldman diffusivities of our DFT code, with the cells pooled. A participation ratio is 1 where all atoms share a mode's energy equally.", "known_error": "They weren't checked against measurements. In four cells of various glasses, VASP's wavenumbers agreed within about 5 cm⁻¹ (root mean square). So small a cell describes the lowest band poorly, and overstates a localised mode's participation ratio.", "columns": ["per cent of the modes", "their mean diffusivity in mm²/s", "per cent of the conductivity at 300 K", "their mean participation ratio at Γ", "per cent of the infrared intensity at Γ, by the Born charges of every cell"], "by_wavenumber_per_cm": {"0 to 50": [1.3, 1.095, 5.2, 0.16, 0.1], "50 to 100": [6.5, 0.502, 12.0, 0.2, 0.7], "100 to 150": [8.9, 0.39, 12.5, 0.24, 1.3], "150 to 200": [8.2, 0.375, 10.7, 0.34, 3.1], "200 to 250": [7.9, 0.347, 9.2, 0.38, 6.3], "250 to 300": [8.0, 0.343, 8.9, 0.4, 9.9], "300 to 350": [8.4, 0.337, 8.6, 0.4, 14.8], "350 to 400": [8.3, 0.332, 7.9, 0.4, 16.4], "400 to 450": [8.4, 0.323, 7.2, 0.4, 16.7], "450 to 500": [7.5, 0.301, 5.6, 0.38, 10.3], "500 to 550": [7.1, 0.275, 4.4, 0.34, 8.5], "550 to 600": [5.8, 0.246, 2.9, 0.3, 4.6], "600 to 650": [3.7, 0.243, 1.7, 0.29, 2.7], "650 to 700": [3.9, 0.257, 1.6, 0.29, 1.7], "700 to 750": [3.4, 0.237, 1.2, 0.22, 1.2], "750 to 800": [2.1, 0.156, 0.4, 0.13, 0.9], "800 to 850": [0.6, 0.054, 0.0, 0.05, 0.3], "850 to 900": [0.1, 0.047, 0.0, 0.02, 0.1]}}, "dielectric_response": {"method": "Perturbation theory in r²SCAN+rVV10 by our DFT code, on a shifted 2×2×2 mesh, with the ions' part from the harmonic modes at Γ. One soft mode can dominate that part in a cell, so these are medians over every cell.", "known_error": "These weren't themselves checked against measurements. In 356 oxide cells both constants were a median 2% above those of a method in VASP, whose static constant erred by about 25% against measured oxides. That one was 1.6 to 1.8 times too high for five of nine films with much La or Zr, and only 0.4 to 0.6 of the four highest measured constants, those of Nb₂O₅, SrTa₂O₆, LaLuO₃ and a bismuth borate.", "electronic_dielectric_constant": 4.37, "static_dielectric_constant": 20.4, "mean_born_charges_e": {"Hf": 4.94, "O": -2.5, "Sc": 3.78}}, "run_times": ["r²SCAN+rVV10 relaxation, perturbation theory with a field and Allen–Feldman sums in our DFT code, 6 runs (99 atoms): 676 to 901 s each on 16 vCPUs (AMD EPYC)."]}